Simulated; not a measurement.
{"formula": "AgCuCrF6", "space_group": "C2/c", "property": "dielectric response", "method": {"name": "r²SCAN+U (U = 1 eV on Cr) finite displacements for the vibrations and the Born charges, by forces and Berry phases, and HSE06 perturbation theory for the electronic permittivity, at 0 K, in its magnetic order", "program": "dft", "known_error": "In our tests of this method on magnetic insulators in which HSE06 gave a value, most of them with a U, the electronic permittivity was typically 5% from the measured one (12 crystals, whose mean errors reached 10%), and the static one typically 7% (15, many measured at room temperature, whose mean errors reached 21%)."}, "notes": ["Perturbation theory here doesn't take r²SCAN with spin, so the electronic permittivity is HSE06's, on the same structure.", "The indices and the reflectance, at normal incidence, hold well below the gap and above the vibrations, and the polarisability is by Clausius and Mossotti's relation. A single permittivity is a mean over directions, and the single index and the reflectance follow from the mean electronic permittivity. The principal indices are listed lowest first, and the birefringence is their spread.", "Tensors have x along a and y in the plane of a and b, and a Born tensor is that of the atom at its site's listed position, with a row for each direction of the field. An element's sites are numbered in the structure's order.", "The listed frequencies are harmonic, at Γ and transverse, with each degenerate set given once. Stability away from Γ wasn't calculated.", "The remaining notes are on the crystal's structure and ground state.", "r²SCAN+U can choose the wrong magnetic order, or give one to a crystal that really has none."], "caution": "Some of these results are doubtful; see the notes after them.", "structure": {"cell": {"a": 5.418, "b": 8.833, "c": 10.276, "beta": 91.46}, "sites": [["Ag", "4a", 0, 0, 0], ["Cu", "4e", 0, 0.3308, 0.25], ["Cr", "4e", 0, 0.6667, 0.25], ["F", "8f", 0.1281, 0.4981, 0.3534], ["F", "8f", 0.1485, 0.1889, 0.8613], ["F", "8f", 0.1936, 0.1778, 0.342]], "relaxed_in": "r²SCAN+U (U = 1 eV on Cr)", "starting_structure": "a calculated one from the Alexandria database"}, "values": {"static_permittivity": 5.81, "electronic_permittivity": 2.44, "ionic_permittivity": 3.37, "refractive_index": 1.56, "principal_refractive_indices": [1.52, 1.571, 1.594], "birefringence": 0.074, "reflectance_below_the_gap": 0.048, "electronic_polarisability_Å3_per_formula_unit": 9.52, "static_permittivity_tensor": [[6.79, 0, -0.04], [0, 5.7, 0], [-0.04, 0, 4.93]], "electronic_permittivity_tensor": [[2.45, 0, 0.05], [0, 2.54, 0], [0.05, 0, 2.33]], "born_charges_e": [{"site": "Ag", "mean": 1.37, "tensor": [[1.22, -0.02, -0.03], [0.14, 1.37, -0.08], [-0.02, -0.19, 1.53]]}, {"site": "Cu", "mean": 2.05, "tensor": [[2.17, 0, 0.09], [0, 2.55, 0], [0.09, 0, 1.44]]}, {"site": "Cr", "mean": 3.03, "tensor": [[3.14, 0, -0.06], [0, 3.49, 0], [0.1, 0, 2.46]]}, {"site": "F1", "mean": -1.09, "tensor": [[-0.76, 0.03, -0.3], [0.12, -1.64, 0.15], [-0.29, 0.01, -0.86]]}, {"site": "F2", "mean": -1.1, "tensor": [[-1.04, 0.22, 0], [0.24, -1.2, 0.51], [-0.04, 0.52, -1.05]]}, {"site": "F3", "mean": -1.04, "tensor": [[-1.46, 0.27, 0.31], [0.2, -0.86, 0.28], [0.26, 0.24, -0.8]]}], "infrared_active_frequencies_cm-1": [71, 72, 80, 89, 96, 111, 114, 137, 146, 182, 192, 210, 216, 236, 262, 268, 280, 316, 407, 408, 422, 429, 435, 476, 489, 537, 546], "permittivity_that_each_adds": [0.0, 0.21, 0.52, 0.32, 0.09, 0.07, 0.07, 0.45, 0.01, 0.27, 0.09, 0.02, 0.0, 0.07, 0.02, 0.0, 0.02, 0.07, 0.04, 0.0, 0.19, 0.15, 0.16, 0.18, 0.06, 0.17, 0.11], "other_optical_frequencies_cm-1": [49, 51, 71, 114, 138, 148, 183, 197, 208, 213, 236, 253, 262, 276, 310, 402, 405, 422, 424, 432, 479, 486, 540, 579], "highest_polar_longitudinal_frequency_cm-1": 619}, "ground_state": {"method": "r²SCAN+U", "program": "dft", "energy_above_hull_meV_per_atom": 34, "magnetic_order": "antiferromagnetic"}, "notes_on_the_results": {"notes": ["Of the 3.37 that the ions add to the mean permittivity, 0.52 comes from the vibration at 80 cm⁻¹ (kinetic energy 48% Ag and 47% F), 0.45 from that at 137 cm⁻¹ (60% Cu, 28% F and 10% Cr) and 0.32 from that at 89 cm⁻¹ (77% Ag and 14% F). The lowest vibration that adds 0.1 or more is at 72 cm⁻¹ (84% Ag and 13% F), and adds 0.21. The polar vibrations' mean frequency, weighted by what each adds and taken over inverse squares, is 122 cm⁻¹.", "The lowest optical vibration's kinetic energy is 48% F, 30% Cu and 22% Cr, and the highest one's 58% F and 39% Cr.", "Where the gap without exact exchange is narrow or closed, as it is here, HSE06's electronic permittivity can be far off.", "Whether it has a gap depends on its magnetic state, since it is a metal in at least one other that was tried.", "The structure's symmetry forbids piezoelectricity.", "For comparison, the crystal was relaxed again and calculated wholly in PBEsol, with a U of 2.8 eV on Cr and 7 eV on Cu. Its volume there is 0.2% smaller. Its gap on the k-mesh is then 0.97 eV. That gives a mean electronic permittivity of 3.17 and a static one of 6.68, with the lowest vibration at 45 cm⁻¹. That relaxation, and any run in PBEsol with phonons or Berry phases, count in this record's times, but not in its values.", "The remaining notes are on the crystal's structure and ground state.", "The crystal's relaxation began in space group P-31c with 18 atoms in the primitive cell, and didn't keep that symmetry.", "The crystal has moments on Cu, which has no U, and in our tests on such compounds the gap in r²SCAN+U was typically a third of HSE06's."]}, "run_times": {"this_property": ["r²SCAN+U finite-difference Γ-point phonons with their ground state (36 atoms, 54 k-points, spin-polarised): 75 min on 16 vCPUs (Intel Xeon).", "r²SCAN+U single point with Berry-phase polarisation, 28 runs (36 atoms, 140 k-points, spin-polarised): 98 s to 6.3 min each on 16 vCPUs, summing to 1.8 h.", "HSE06 single point (36 atoms, 16 k-points, spin-polarised): 4.4 min on 16 vCPUs (Intel Xeon).", "HSE06 DFPT permittivity and Born charges with their ground state (36 atoms, 16 k-points, further k-points of its own for the field's response, spin-polarised): 29 min on 32 vCPUs (Intel Xeon).", "PBEsol+U single point, 4 runs (36 atoms, spin-polarised): from 15 s (24 k-points) to 39 s (90 k-points) on 16 vCPUs (AMD EPYC), summing to 1.8 min.", "PBEsol+U search for the lowest filling of the orbitals (36 atoms, 6 k-points, spin-polarised, light settings): 2.2 min on 4 vCPUs (AMD EPYC).", "PBEsol+U relaxation, 2 runs (36 atoms, spin-polarised): 29 s (24 k-points, 6 steps) and 30 s (54 k-points, 2 steps) on 16 vCPUs (AMD EPYC).", "PBEsol+U single point with band energies, 2 runs (36 atoms, 90 k-points, spin-polarised): 47 s (bands at 20 k-points) and 84 s (bands at 111 k-points) on 16 vCPUs (AMD EPYC).", "PBEsol+U DFPT Γ-point phonons, permittivity and Born charges with their ground state (36 atoms, 54 k-points, further k-points of its own for the field's response, spin-polarised): 27 min on 16 vCPUs (Intel Xeon).", "Together these used 74 vCPU-hours."]}}